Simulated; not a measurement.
{"formula": "ErPt2", "space_group": "Fd-3m", "property": "relaxed structure and ground state", "method": {"name": "BLYP", "program": "our DFT code", "in_general": "The crystal is relaxed with density functional theory in our DFT code, a plane-wave PAW code, using BLYP, a GGA functional, with spin. DFT starts from a learned potential's guess (PET-MAD or PET-OMat) where that lies near the starting structure, and from the starting structure too where the guess goes far. A few collinear magnetic orders are tried wherever a moment survives, and the relaxation keeps the starting symmetry unless such an order lowers it. All this is at 0 K, for perfectly ordered crystals, without zero-point energy, spin–orbit coupling, a Hubbard U or long-range dispersion forces.", "caveats": ["Holding 4f in the core can leave false steps in formation energy against La and Lu, which keep it in the valence. We haven't measured them in BLYP. A frozen 4f shell overstates the lanthanides' contraction. In our r²SCAN tests against measured cells, insulators' volumes were typically 2% too large with Pr or Nd and 1 to 2% too small with Dy to Tm, against 0.5% too large with Y, La or Lu.", "Our PAW files hold the 4f electrons of Er in the core, as those of a trivalent ion, so its 4f moments and levels are left out unless a method treats that shell by name."]}, "notes": ["Er is calculated as trivalent, with its 4f electrons held in the core, so their moment and levels are left out. Its PAW file is pslibrary's, regenerated by Quantum ESPRESSO 7.5's atomic code with an added f projector that was set by agreement with VASP.", "Holding 4f in the core can leave false steps in formation energy against La and Lu, which keep it in the valence. We haven't measured them in BLYP. A frozen 4f shell overstates the lanthanides' contraction. In our r²SCAN tests against measured cells, insulators' volumes were typically 2% too large with Pr or Nd and 1 to 2% too small with Dy to Tm, against 0.5% too large with Y, La or Lu."], "structure": {"origin_choice": 2, "cell": {"a": 7.786}, "sites": [["Er", "8a", 0.125, 0.125, 0.125], ["Pt", "16d", 0.5, 0.5, 0.5]], "relaxed_in": "BLYP", "starting_structure": "a measured one from the Crystallography Open Database", "before_relaxation": {"space_group": "Fd-3m", "origin_choice": 2, "cell": {"a": 7.575}, "sites": [["Er", "8a", 0.125, 0.125, 0.125], ["Pt", "16d", 0.5, 0.5, 0.5]]}}, "values": {"volume_Å3_per_atom": 19.67, "density_g_per_cm3": 15.69, "formation_energy_eV_per_atom": -1.137, "band_gap_eV": 0.0, "magnetic_order_without_4f_moments": "none"}, "measured": ["Measured at an unlisted temperature: a = 7.575 Å (Transactions of the Metallurgical Society of AIME 236, 1509, 1966; COD 1524291). The relaxed volume is 8.6% larger."], "notes_on_the_results": {"notes": ["Relaxed ErPt₂: space group Fd-3m, 6 atoms in the primitive cell, 19.67 Å³ per atom, 15.69 g/cm³", "Neighbours: Er has 12 Pt at 3.23 Å and 4 Er at 3.37 Å. Pt has 6 Pt at 2.75 Å and 6 Er at 3.23 Å [icosahedron].", "Formation energy: −1.137 eV per atom, from hcp Er (space group P6_3/mmc) and fcc Pt (space group Fm-3m).", "Magnetism: no moments. No lower state came from starting with parallel spins. Er's 4f moment is left out, since its 4f electrons are held in the core.", "Band gap (BLYP): none, so it is a metal. The density of states at the Fermi level, averaged over about 0.1 eV, is 0.64 per eV per atom."]}, "run_times": {"this_calculation": ["Our DFT code, BLYP single point, 5 runs (6 atoms): from 3 s (7×7×7 k-mesh, light settings) to 7 s (7×7×7 k-mesh, spin-polarised, light settings) on 4 vCPUs (Intel Xeon), summing to 23 s.", "Our DFT code, BLYP relaxation (6 atoms, 7×7×7 k-mesh, 7 steps): 18 s on 4 vCPUs (Intel Xeon).", "Our DFT code, BLYP single point with band energies (6 atoms, 7×7×7 k-mesh, bands at 72 k-points): 6 s on 4 vCPUs (Intel Xeon).", "Together these used 3.1 vCPU-minutes."]}}